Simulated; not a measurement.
{"formula": "Sr6PdZn5", "space_group": "Cmmm", "property": "electric field gradients and quadrupole couplings", "method": {"name": "r²SCAN", "program": "our DFT code", "known_error": "In our tests on 74 crystals, 83 quadrupole couplings of various elements lay typically 10% from the measured ones, and within 25% four times in five, though small ones can be far off."}, "notes": ["The gradients are for atoms at rest. Vzz is the tensor's principal value of largest size. A coupling is the size of eQVzz/h, for the isotope's tabulated quadrupole moment Q (Stone, IAEA, INDC(NDS)-0833, 2021). A site's number counts its element's sites in the structure's order.", "The gradient at Pd is what is left of large parts that cancel. In our repeats of gradients over 0.3 × 10²¹ V/m² that passed our other checks, our DFT code's and VASP's sizes differed by over a quarter at 3 of 36 sites of Pd and 12 of 55 of Pt."], "caution": "Some of these results are doubtful; see the notes after them.", "structure": {"cell": {"a": 5.446, "b": 16.339, "c": 7.694}, "sites": [["Sr", "4k", 0, 0, 0.2418], ["Sr", "8n", 0, 0.3369, 0.2467], ["Pd", "2b", 0.5, 0, 0], ["Zn", "2c", 0.5, 0, 0.5], ["Zn", "4i", 0, 0.1745, 0], ["Zn", "4j", 0, 0.1665, 0.5]], "relaxed_in": "r²SCAN", "starting_structure": "a guess, made by putting other elements into a known structure and scaling its cell"}, "values": {"sites": {"Sr1": {"Vzz_1e21_V_per_m2": 0.79, "asymmetry": 0.24, "isotope": "87Sr", "quadrupole_coupling_size_MHz": 5.83, "highest_NQR_line_MHz": 0.967}, "Sr2": {"Vzz_1e21_V_per_m2": -0.37, "asymmetry": 0.71, "isotope": "87Sr", "quadrupole_coupling_size_MHz": 2.76, "highest_NQR_line_MHz": 0.44}, "Pd": {"Vzz_1e21_V_per_m2": -0.44, "asymmetry": 0.26, "isotope": "105Pd", "quadrupole_coupling_size_MHz": 6.97, "highest_NQR_line_MHz": 2.07}, "Zn1": {"Vzz_1e21_V_per_m2": 1.78, "asymmetry": 0.42, "Vzz_axis": "along c", "isotope": "67Zn", "quadrupole_coupling_size_MHz": 5.26, "highest_NQR_line_MHz": 1.53}, "Zn2": {"Vzz_1e21_V_per_m2": 0.52, "asymmetry": 0.24, "Vzz_axis": "along b", "isotope": "67Zn", "quadrupole_coupling_size_MHz": 1.52, "highest_NQR_line_MHz": 0.452}, "Zn3": {"Vzz_1e21_V_per_m2": 0.25, "asymmetry": 0.82, "Vzz_axis": "along a", "isotope": "67Zn", "quadrupole_coupling_size_MHz": 0.728, "highest_NQR_line_MHz": 0.198}}}, "ground_state": {"method": "r²SCAN", "program": "our DFT code", "energy_above_hull_meV_per_atom": 78, "magnetic_order": "none"}, "notes_on_the_results": {"notes": ["At Zn2, a coarser mesh of k-points changes the gradient by 16%.", "At Zn3, a coarser mesh of k-points changes the gradient by 15%.", "At Sr1, Sr2 and Pd, a coarser mesh of k-points may change the gradient by up to a quarter, or by 0.04 × 10²¹ V/m² where it is small.", "Where the asymmetry is near 1, Vzz's sign and axis say little.", "The remaining notes are on the crystal's structure and ground state.", "The crystal's relaxation began in space group P2/m with 12 atoms in the primitive cell, and ended within 0.03 Å of the higher symmetry of space group Cmmm."]}, "run_times": {"this_property": ["Our DFT code, r²SCAN single point with electric field gradients, 2 runs (12 atoms): 16 s (270 k-points) and 27 s (540 k-points) on 16 vCPUs (AMD EPYC)."]}}